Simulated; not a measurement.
{"formula": "SrCa3Ge2", "space_group": "Pmc2_1", "property": "self-trapping of a carrier as a small polaron", "of": {"carrier": "electron"}, "method": {"name": "r²SCAN supercell at one k-point, searched from several distortions in PBEsol, with the carrier's self-interaction avoided by taking its energy from an orbital of the distorted, neutral cell and its forces from a run with a twentieth of it", "program": "VASP 6.6.1, with our DFT code for the permittivities", "known_error": "In 34 cases in oxides and halides, of which only three were free holes, it agreed with measurement on whether a carrier traps itself."}, "notes": ["A starting distortion around a single atom was calculated for Ca and Sr, and for no other element.", "Only a few of the crystal's bonds and sites were distorted, so a trap elsewhere isn't ruled out."], "structure": {"cell": {"a": 4.894, "b": 9.051, "c": 7.909}, "sites": [["Sr", "2a", 0, 0.071, 0], ["Ca", "2a", 0, 0.33, 0.3693], ["Ca", "2b", 0.5, 0.1798, 0.6684], ["Ca", "2b", 0.5, 0.4262, 0.0429], ["Ge", "2a", 0, 0.3563, 0.7557], ["Ge", "2b", 0.5, 0.1489, 0.2795]], "relaxed_in": "r²SCAN", "starting_structure": "a calculated one from the Alexandria database"}, "values": {"trapping_energy_eV": 0.0}, "ground_state": {"method": "r²SCAN", "program": "our DFT code", "energy_above_hull_meV_per_atom": 6, "magnetic_order": "none"}, "notes_on_the_results": {"notes": ["The supercell has 48 atoms, and its images lie 12.0 Å apart. In that cell, at one mean-value k-point, away from Γ, VASP relaxed five starting distortions with PBEsol, in which none bound the electron, and then the likeliest of them with r²SCAN. In r²SCAN, at that k-point, the undistorted cell's lowest empty orbital is 64% on Ca, 23% on Sr and 13% on Ge, counting only what lies within spheres about the atoms, which would miss much of it if it is s-like.", "No self-trapped electron was found. From the likeliest starting structure it spread too far to count as localised in both functionals, even when the forces that it exerts on the atoms were artificially increased. So the trapping energy is given as 0. A large polaron, wider than the cell, isn't ruled out.", "The remaining notes are on the crystal's structure and ground state.", "At its size, the gap in r²SCAN is typically 20 to 40% too narrow, by our tests, and can be under half the real one."]}, "run_times": {"this_property": ["Our DFT code, r²SCAN single point (12 atoms, 45 k-points): 31 s on 4 vCPUs (Intel Xeon).", "Our DFT code, r²SCAN DFPT Γ-point phonons, permittivity and Born charges with their ground state (12 atoms, 108 k-points, further k-points of its own for the field's response): 2.1 min on 16 vCPUs (AMD EPYC)."]}}